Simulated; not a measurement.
{"material": "amorphous SiO₂/largely crystalline HfO₂ with an oxide layer of 50% Rb and 50% Ta", "family": "dipole layers between amorphous silica and largely crystalline hafnia", "design": {"dopant": "Rb", "codopant": "Ta", "share": 50}, "added_cations_1e14_per_cm2": {"Rb": 3.63, "Ta": 3.63}, "method": "Learned potentials made this structure. NEP89 quenched the two films, and PET-MAD relaxed them, and then, with every mass set to 25 u, melted the middle of the stack at 5000 K, held it at 3200 K for 4.5 ps, cooled it to 1400 K in 9 ps and then to 100 K, and relaxed it. r²SCAN at 500 eV (PAW, Γ point, dipole correction) then relaxed it for up to 12 steps, towards 0.12 eV/Å. Atoms tagged 0 stayed where the potentials put them, and those tagged 2 moved as one body. The undoped stacks' and crystalline oxides' values were calculated beforehand in the DFT code, with the same PAW files. A threshold shift is the vacuum step of a blank, which is the same stack with a layer of HfO₂, less this stack's.", "check_against_measurements": "This method missed its check: for six elements, differences between mean shifts were 0.32 V off, where 0.25 was allowed and predicting no change gives 0.44. That supports a large change's direction, and not its size. The other quantities are unchecked. No measured shift was compared for Rb.", "limits": "There is no silicon channel, gate metal or fixed charge, and the layer was put at the interface by hand. The potentials have no explicit long-range electrostatics. PET-MAD's energies favour large dipoles more than r²SCAN's do, so it probably exaggerates differences between layers. The slab's free faces can set its gap. The melt's height is fixed by an assumed volume for each oxide, which the added thickness mostly repeats.", "note": "This is one small glass. Its step scatters from glass to glass by 0.6 to 1.2 V, depending on the layer, so only the mean of many is a prediction. A state's shares are as the DFT code divides it among the atoms, and another division would give other shares.", "zero_of_the_shifts": "The blank only adds HfO₂ to HfO₂, which should shift nothing, yet its vacuum step lies 0.26 ± 0.05 V from that of the stack with no layer, for an unknown cause. So the zero of these shifts is unsure by about that much, and those from the blank were mostly more negative than the measured ones.", "threshold_shift_of_all_cells_V": {"mean": -1.18, "standard_error": 0.084, "cells": 128, "mean_from_the_stack_with_no_layer": -0.916}, "r2SCAN": {"vacuum_step_hafnia_less_silica_eV": -0.306, "slab_gap_eV": 4.101, "highest_filled_state_shares": {"O": 0.96, "Si": 0.0, "Hf": 0.02, "Ta": 0.01, "Rb": 0.0}, "lowest_empty_state_shares": {"O": 0.34, "Si": 0.0, "Hf": 0.12, "Ta": 0.54, "Rb": 0.0}, "threshold_shift_V": -0.241, "largest_force_left_eV_per_angstrom": 0.097, "dopants": {"Rb": {"effective_coordination_number": 5.99, "oxygen_bond_angstrom": 3.006, "share_of_its_oxygens_on_Si": 0.35, "share_of_its_oxygens_on_Hf": 0.52}, "Ta": {"effective_coordination_number": 4.9, "oxygen_bond_angstrom": 1.938, "share_of_its_oxygens_on_Si": 0.05, "share_of_its_oxygens_on_Hf": 0.79}}, "Si_O_Si_bridges": 48, "oxygens_on_one_Si": 1, "O_O_bonds": 0}, "structure_from_the_learned_potentials": {"cell_angstrom": [10.5, 10.5, 30.0], "elements": "O O Si Si O O O O O Si O O O Si Si Si O O Si O Si O O Si O Si O Si O O O O O O O Si Si O Si O Si Si Si O O O Si Si O Si O O O O Si O O Si O O O O O O Si O O O O O Si O Hf O O O O Hf Hf Hf O O O O O Hf O Hf O Hf O O O O Hf Hf O O Hf O O O Hf Hf Hf O O O O Hf O O Hf O O Hf Hf O O O O O O O O Hf O Hf O O O O Hf O O O Hf Hf O Hf O O Hf O O Ta O Ta O Rb O O O O Rb Ta O Ta Rb O O O Rb O", "tags": "01011100010100111110101100111011011000000010000101000001101110110101001122121222111121212111222212121112122211222112112212211112111212212221121211111111111111111111", "positions_angstrom": [[4.548, 9.423, 6.43], [9.789, 3.462, 9.532], [1.286, 8.733, 9.039], [0.594, 2.559, 9.884], [3.943, 1.781, 13.061], [3.611, 0.635, 10.716], [8.358, 1.677, 8.601], [8.595, 7.397, 7.894], [8.01, 4.345, 7.706], [4.377, 6.44, 10.444], [7.079, 8.586, 5.941], [0.451, 1.515, 11.12], [4.397, 6.359, 8.817], [4.321, 5.8, 7.321], [5.57, 8.461, 12.17], [3.56, 0.353, 12.323], [8.907, 8.701, 10.082], [8.235, 7.645, 15.049], [9.162, 5.87, 11.68], [0.946, 1.65, 8.583], [9.372, 7.364, 9.275], [2.76, 8.645, 8.352], [5.95, 1.339, 9.84], [4.036, 3.319, 12.428], [8.089, 6.135, 5.714], [7.242, 4.876, 6.361], [7.086, 9.044, 11.901], [4.393, 1.815, 9.901], [4.608, 9.678, 12.79], [6.336, 0.711, 5.459], [4.72, 7.999, 10.849], [2.807, 6.058, 10.931], [6.229, 2.314, 7.498], [5.73, 7.138, 13.123], [2.6, 4.112, 12.626], [0.662, 1.818, 6.972], [0.393, 9.435, 6.365], [3.767, 2.085, 8.432], [6.037, 2.273, 5.9], [2.039, 2.406, 6.396], [8.977, 3.139, 8.169], [6.831, 1.205, 8.499], [0.726, 10.49, 11.594], [0.237, 0.528, 6.066], [6.647, 10.227, 7.878], [4.456, 2.57, 5.76], [3.451, 2.866, 7.015], [8.683, 8.813, 11.685], [1.895, 8.942, 5.923], [1.788, 4.856, 11.4], [9.952, 2.892, 6.887], [6.951, 3.549, 5.389], [3.434, 4.455, 7.297], [9.718, 8.455, 5.771], [8.378, 7.651, 6.307], [4.308, 3.128, 10.835], [1.663, 3.719, 10.245], [3.227, 8.516, 6.778], [9.831, 9.885, 12.202], [0.256, 5.324, 11.901], [1.983, 10.471, 12.674], [3.613, 6.975, 6.45], [5.523, 5.583, 11.193], [7.82, 0.02, 14.218], [6.135, 9.835, 6.38], [8.926, 6.047, 10.091], [0.512, 7.299, 9.216], [9.204, 7.39, 12.317], [0.296, 9.447, 7.978], [5.799, 5.492, 6.755], [6.218, 5.494, 12.794], [1.283, 9.519, 10.43], [1.522, 0.167, 23.081], [5.357, 8.921, 22.602], [7.663, 10.368, 17.023], [0.154, 0.17, 24.554], [1.241, 7.213, 21.048], [9.359, 1.916, 24.182], [1.522, 7.167, 23.08], [9.359, 8.915, 24.184], [9.374, 5.12, 18.623], [9.157, 3.724, 20.679], [1.202, 1.974, 19.047], [2.037, 10.435, 17.38], [5.402, 7.17, 24.56], [7.811, 7.061, 18.97], [8.214, 0.166, 24.61], [5.2, 5.341, 20.517], [2.634, 1.917, 22.798], [10.329, 5.455, 20.551], [3.975, 3.623, 20.666], [6.992, 6.804, 17.109], [0.155, 7.17, 24.555], [8.214, 3.667, 24.609], [4.106, 8.915, 24.185], [6.771, 7.167, 23.086], [9.651, 7.377, 17.66], [0.107, 5.422, 22.597], [0.556, 8.906, 17.363], [7.882, 1.917, 22.798], [4.037, 7.1, 20.998], [9.744, 9.721, 18.665], [7.788, 3.617, 19.008], [1.522, 3.667, 23.081], [5.318, 8.826, 20.407], [8.213, 7.166, 24.611], [5.402, 0.169, 24.559], [7.883, 5.418, 22.797], [3.638, 1.982, 18.793], [5.148, 1.895, 20.396], [7.885, 8.916, 22.798], [5.403, 3.669, 24.561], [4.106, 5.416, 24.187], [9.284, 7.257, 20.411], [1.239, 3.742, 20.884], [4.107, 1.916, 24.187], [7.856, 0.255, 19.085], [6.496, 1.925, 18.853], [0.108, 8.921, 22.598], [5.356, 5.422, 22.603], [3.785, 5.427, 18.926], [0.154, 3.668, 24.553], [2.962, 3.668, 24.609], [6.966, 8.869, 19.11], [1.501, 4.157, 17.256], [10.246, 1.963, 20.502], [6.49, 3.559, 20.891], [6.771, 0.166, 23.087], [6.454, 0.2, 20.848], [9.045, 1.966, 18.806], [1.577, 7.132, 16.877], [2.962, 0.166, 24.609], [2.773, 7.166, 19.521], [0.107, 1.922, 22.596], [2.635, 8.917, 22.794], [1.261, 0.255, 20.87], [9.358, 5.417, 24.183], [6.77, 3.667, 23.086], [5.356, 1.922, 22.603], [2.489, 3.76, 19.205], [1.28, 5.669, 19.162], [2.961, 7.166, 24.608], [10.432, 9.019, 20.522], [2.634, 5.417, 22.796], [5.23, 4.124, 13.148], [7.87, 5.746, 15.864], [6.701, 5.36, 19.157], [8.382, 9.468, 15.526], [10.288, 9.654, 15.664], [0.896, 7.54, 13.946], [9.154, 0.218, 20.8], [3.953, 0.053, 20.334], [6.707, 5.362, 14.487], [1.584, 8.889, 19.24], [0.048, 2.003, 16.301], [2.423, 0.448, 19.149], [7.845, 5.17, 12.305], [0.351, 5.666, 17.3], [6.212, 2.095, 15.413], [7.662, 4.115, 16.902], [9.834, 5.376, 15.705], [4.207, 8.364, 18.783], [4.466, 7.146, 16.194], [6.549, 7.129, 20.903]]}, "structure_after_r2SCAN": {"cell_angstrom": [10.5, 10.5, 30.0], "elements": "O O Si Si O O O O O Si O O O Si Si Si O O Si O Si O O Si O Si O Si O O O O O O O Si Si O Si O Si Si Si O O O Si Si O Si O O O O Si O O Si O O O O O O Si O O O O O Si O Hf O O O O Hf Hf Hf O O O O O Hf O Hf O Hf O O O O Hf Hf O O Hf O O O Hf Hf Hf O O O O Hf O O Hf O O Hf Hf O O O O O O O O Hf O Hf O O O O Hf O O O Hf Hf O Hf O O Hf O O Ta O Ta O Rb O O O O Rb Ta O Ta Rb O O O Rb O", "tags": "01011100010100111110101100111011011000000010000101000001101110110101001122121222111121212111222212121112122211222112112212211112111212212221121211111111111111111111", "positions_angstrom": [[4.548, 9.423, 6.43], [9.802, 3.463, 9.522], [1.286, 8.733, 9.039], [0.611, 2.571, 9.882], [3.976, 1.832, 13.055], [3.608, 0.69, 10.717], [8.358, 1.677, 8.601], [8.595, 7.397, 7.894], [8.01, 4.345, 7.706], [4.411, 6.464, 10.446], [7.079, 8.586, 5.941], [0.463, 1.53, 11.116], [4.397, 6.359, 8.817], [4.321, 5.8, 7.321], [5.584, 8.507, 12.149], [3.584, 0.408, 12.323], [8.908, 8.702, 10.082], [8.392, 8.015, 14.964], [9.199, 5.87, 11.678], [0.946, 1.65, 8.583], [9.371, 7.363, 9.282], [2.76, 8.645, 8.352], [5.954, 1.347, 9.836], [4.104, 3.37, 12.439], [8.089, 6.135, 5.714], [7.242, 4.876, 6.361], [7.115, 9.07, 11.914], [4.407, 1.853, 9.907], [4.625, 9.723, 12.764], [6.336, 0.711, 5.459], [4.749, 8.033, 10.819], [2.842, 6.073, 10.926], [6.229, 2.314, 7.498], [5.71, 7.198, 13.111], [2.647, 4.128, 12.617], [0.662, 1.818, 6.972], [0.393, 9.435, 6.365], [3.767, 2.085, 8.432], [6.037, 2.273, 5.9], [2.039, 2.406, 6.396], [8.977, 3.139, 8.169], [6.831, 1.205, 8.499], [0.751, 10.508, 11.59], [0.237, 0.528, 6.066], [6.647, 10.227, 7.878], [4.456, 2.57, 5.76], [3.451, 2.866, 7.015], [8.707, 8.82, 11.691], [1.895, 8.942, 5.923], [1.826, 4.867, 11.396], [9.952, 2.892, 6.887], [6.951, 3.549, 5.389], [3.434, 4.455, 7.297], [9.718, 8.455, 5.771], [8.378, 7.651, 6.307], [4.371, 3.172, 10.84], [1.689, 3.722, 10.243], [3.227, 8.516, 6.778], [9.864, 9.888, 12.2], [0.29, 5.32, 11.889], [2.012, 10.503, 12.662], [3.613, 6.975, 6.45], [5.567, 5.63, 11.202], [7.9, 0.354, 14.204], [6.135, 9.835, 6.38], [8.938, 6.042, 10.09], [0.512, 7.299, 9.216], [9.244, 7.395, 12.294], [0.296, 9.447, 7.978], [5.799, 5.492, 6.755], [6.264, 5.568, 12.823], [1.293, 9.531, 10.422], [1.731, 0.702, 23.058], [5.566, 9.457, 22.579], [7.853, 10.82, 16.996], [0.363, 0.706, 24.531], [1.448, 7.74, 21.025], [9.568, 2.452, 24.158], [1.73, 7.702, 23.057], [9.568, 9.451, 24.161], [9.578, 5.635, 18.61], [9.368, 4.246, 20.672], [1.408, 2.503, 19.016], [2.212, 10.965, 17.34], [5.611, 7.705, 24.537], [8.008, 7.586, 18.925], [8.423, 0.702, 24.586], [5.403, 5.878, 20.497], [2.843, 2.452, 22.774], [10.54, 5.976, 20.532], [4.178, 4.155, 20.626], [7.158, 7.252, 17.056], [0.364, 7.705, 24.531], [8.423, 4.203, 24.585], [4.315, 9.451, 24.162], [6.98, 7.703, 23.063], [9.813, 7.904, 17.602], [0.316, 5.958, 22.574], [0.738, 9.427, 17.315], [8.091, 2.453, 22.774], [4.247, 7.644, 20.984], [9.94, 10.235, 18.637], [7.984, 4.126, 19.029], [1.731, 4.203, 23.057], [5.523, 9.358, 20.386], [8.422, 7.702, 24.588], [5.611, 0.704, 24.535], [8.092, 5.954, 22.774], [3.84, 2.514, 18.756], [5.346, 2.422, 20.372], [8.094, 9.452, 22.775], [5.612, 4.204, 24.537], [4.315, 5.952, 24.163], [9.494, 7.779, 20.354], [1.451, 4.284, 20.844], [4.316, 2.451, 24.164], [8.06, 0.763, 19.06], [6.695, 2.44, 18.831], [0.316, 9.457, 22.574], [5.565, 5.957, 22.58], [3.983, 5.974, 18.91], [0.363, 4.204, 24.529], [3.17, 4.203, 24.585], [7.154, 9.383, 19.08], [1.704, 4.69, 17.218], [10.454, 2.482, 20.482], [6.691, 4.084, 20.865], [6.98, 0.702, 23.063], [6.656, 0.725, 20.82], [9.245, 2.481, 18.794], [1.72, 7.652, 16.779], [3.171, 0.702, 24.586], [2.973, 7.698, 19.521], [0.316, 2.457, 22.572], [2.844, 9.453, 22.771], [1.471, 0.78, 20.828], [9.567, 5.952, 24.159], [6.979, 4.203, 23.063], [5.564, 2.458, 22.579], [2.699, 4.285, 19.173], [1.469, 6.221, 19.119], [3.17, 7.702, 24.584], [10.627, 9.536, 20.498], [2.843, 5.953, 22.772], [5.28, 4.197, 13.182], [8.003, 6.146, 15.824], [6.912, 5.884, 19.151], [8.514, 9.846, 15.511], [10.408, 10.117, 15.612], [0.916, 7.789, 13.94], [9.36, 0.733, 20.775], [4.152, 0.594, 20.302], [6.83, 5.568, 14.491], [1.762, 9.396, 19.192], [0.221, 2.523, 16.264], [2.62, 0.969, 19.115], [7.875, 5.186, 12.302], [0.528, 6.175, 17.283], [6.353, 2.478, 15.61], [7.842, 4.577, 16.929], [9.972, 5.811, 15.711], [4.388, 8.92, 18.769], [4.612, 7.655, 16.211], [6.758, 7.662, 20.875]]}, "run_times": ["melt and quench of 2 cells with the learned potential PET-MAD, 64 runs (164 atoms): 2,657 to 6,683 s each on 4 vCPUs (AMD EPYC, Intel Xeon).", "r²SCAN relaxation, 128 runs (164 atoms): 102 to 1,099 s each on 16 vCPUs (AMD EPYC, Intel Xeon).", "HSE06 single point, 4 runs (164 atoms): 450 to 1,037 s each on 16 vCPUs (AMD EPYC, Intel Xeon)."]}